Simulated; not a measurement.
{"property": "capture of carriers at a defect's level", "host": "4H-SiC", "formula": "SiC", "space_group": "P6_3mc", "defect": "Mg on a site of Si next to a vacancy of Si", "symbol": "Mg_Si–v_Si", "level": "(-1/-2)", "lies_on": "the quasi-cubic site of Si and the quasi-cubic site of Si", "series": ["Capture at the levels of Mg_Si–v_Si in 4H-SiC", "Capture at the (-1/-2) level of Mg_Si in 4H-SiC, alone and with a neighbouring defect", "Capture at the (-1/-2) level of v_Si in 4H-SiC, alone and with a neighbouring defect"], "method": "Every value is calculated by DFT, and not measured, in our plane-wave PAW DFT code. Each is under its method's name: the screened hybrid HSE06; DD-r²SCAN, which is r²SCAN with a share of 1/ε∞ = 0.151 of unscreened exact exchange; the middle-range hybrid HISS; or plain r²SCAN, whose gap is too narrow. The cell has 160 sites, on r²SCAN's lattice, with a shifted 2×2×2 k-mesh and smooth cutoffs centred on 390 eV (HSE06, DD-r²SCAN, HISS and r²SCAN). Each charge's start came from a search of many sites, shapes and spins in r²SCAN and HSE06, on an earlier build. HSE06 relaxed those starts. To find two states that a downhill path joins, one charge's structure is then given the other charge and relaxed. Each method relaxed both states at those spins, and followed each along the line through the minima, with closed shells kept unpolarised. Lower electronic states were searched for at both minima's structures, and not at the other points. The points take a looser SCF tolerance than the default, which moved a test's energy by under 0.2 meV. Where the carrier leaves its orbital on the defect, the difference of the two curves is extended as a straight line. Levels have Kumagai and Oba's correction (Phys. Rev. B 89, 195205), and count from that method's own band edges. The ions beyond the cell are added, as a second vibration that a point charge displaces, to the relaxation energies, Huang–Rhys factors, light, barriers and cross-sections. Cross-sections follow Alkauskas, Yan and Van de Walle (Phys. Rev. B 90, 075202), on each method's anharmonic curves. All take HSE06's electron–phonon coupling with the bands within 26 meV of the edge, uncorrected for the cell's charge, and a point charge's Sommerfeld factor at HSE06's harmonic mean mass. That analysis is by our own code. There is no spin–orbit coupling, dispersion term, vibrational entropy or narrowing of the gap by vibrations.", "lab_check": {"result": "This kind missed most of the marks that were set before it was compared with measurements. Only its levels passed. The figures are HSE06's, mostly for Si, Ge and GaN, and no gate oxide or silicon nitride was checked.", "levels": "Passed in HSE06 and DD-r²SCAN, and missed in the other two. 55 of 57 were found, and missed by 0.13 eV on average (10% of the gap), and by up to 0.67. DD-r²SCAN's missed by 0.13, HISS's by 0.18 and r²SCAN's by 0.28. Differences within a host missed by 0.14 eV, which is 90% of their mean size, though those over 0.2 eV had the right sign in 93% of pairs. The only three in oxides (Ga₂O₃ and ZnO) were all about 0.4 eV too shallow (34 to 71% of their depth). HSE06's gaps of GaN and AlN are 8% too narrow, and the other hybrids' 5 to 16% too wide. Oxides' gaps may be further off.", "relaxation_energies": "Missed. 20 were too large by 0.17 eV on average (53% of the measured mean), as an offset and not a factor, and the other hybrids' were larger still. In GaN about 0.07 eV of that comes from how the measured ones are defined. Changes within a host were good to 28%, and those over 0.1 eV had the right sign in 96% of pairs. Ten phonon energies were 37% too low, largely as they leave out the ions beyond the cell.", "light": "Missed. All 16 energies were too low, by 0.45 eV on average (17%; DD-r²SCAN's missed by 12% and HISS's by 11%) and by up to 1.3 in ZnO, though changes over 0.2 eV within a host all had the right sign. Ten widths in GaN were within 11% on average, but their order was unreliable.", "cross_sections": "Missed badly. 30 of 44 got a value. The 16 that release under three times their relaxation energy were off by a median factor of 10, and by up to 10⁵. The other 14 were off by a median factor of about 6,000, and by up to 10¹⁰ or more, nearly all too low, as were all 7 at attractive centres.", "barriers": "Missed. The cross-sections' own had a value for only 11, which missed by 0.02 eV on average, or as much as their size. Of the 16 classical barriers on the curves, 8 were under 0.1 eV, and the rest were 0.12 to 2.3 eV. So a high barrier or a small cross-section here doesn't show that the real capture is slow."}, "known_error": "A random sample, of 69 levels of 25 defects, was repeated in HSE06 in a cell about twice as large, at one k-point. In gaps over 2 eV the levels moved by 0.3% of the gap on average, the relaxation energies by 1.5% of their mean and the barriers by 5% of theirs. In narrower gaps those were 1.3%, 7% and 27%, the last mostly in a few cases. Cross-sections typically moved under twofold, but at worst by over 10⁵ (in Ge). By the later, fuller set of those repeats, about one in nine distances between the minima, and one in seven Huang–Rhys factors, moved by 10% or more. Searching 26 crossings in all coordinates changed their barriers by about 20% of their mean, and lowered 5 by over 0.1 eV. In a small cell, VASP's HSE06 repeated 172 sums of the two relaxation energies to 0.3% of their mean in the wider gaps, and to 0.5% in the narrower. In one more it ended in another electronic state, and was 55% higher. A barrier that rests on an extended curve is rough. Searching 61 defects again, with three times the random moves, found a lower state at 7 of their 183 stable charges (4%).", "definitions": "Q is the mass-weighted distance along the straight line from the higher charge's minimum (x = 0) to the lower's (x = 1). A charge's relaxation energy is its energy at the other's structure above its own minimum. Its phonon energy is from the cell's curvature along Q about that minimum, and its Huang–Rhys factor counts the phonons in its relaxation. A barrier on the curves is the least classical energy at which the two states meet, with the carrier at its band's edge. Tunnelling or a crossing off the line can make a real activation energy far lower, and a repulsive centre's field adds to it. Marcus's is (released − λ)²/4λ, for the mean relaxation energy λ, where the two are within twofold. A capture is inverted if it releases more than the final charge's relaxation energy. Light's energies are vertical ones, between the level and that band's edge. They're given where they lie in the gap and both charges keep the carrier on the defect, and don't show that it glows. A width is at half height, for a Gaussian. It takes one vibration along the line for all those in the cell, and so is narrower than they would give wherever soft and stiff ones both take part. A cross-section is for direct capture by many phonons alone, into one final structure, and is the coefficient over √(3kT/m), with the density-of-states mass. It leaves out capture through excited or hydrogen-like states, other vibrations, Auger capture and light, so a real one can be far larger. The carrier is taken to be in its band, though many oxides trap holes by themselves. A host's atom between the sites, with an empty site beside it, has sometimes just swung aside by about 1 Å, with its bonds whole. A small v is a vacancy.", "notes_with_values_in_HSE06_unless_they_name_another_method": ["Some of these results are doubtful; see the notes after them."], "band_gap_eV": {"HSE06": 3.14, "DD-r²SCAN": 3.5, "HISS": 3.68, "r²SCAN": 2.61}, "level_above_valence_band_eV": {"HSE06": 1.71, "DD-r²SCAN": 1.6, "HISS": 2.11, "r²SCAN": 1.09}, "distance_between_the_minima_u½Å": {"HSE06": 1.25, "DD-r²SCAN": 3.8, "HISS": 1.51, "r²SCAN": 3.63}, "longest_move_of_an_atom_Å": {"HSE06": 0.19, "DD-r²SCAN": 0.8, "HISS": 0.26, "r²SCAN": 0.76}, "part_of_each_relaxation_energy_from_ions_beyond_the_cell_eV": 0.09, "states": [{"charge": -1, "net_spin_μB": 1, "structure_in_HSE06": "One C lies between the sites, with 1 C at 1.66 Å and 2 Si at 1.98 to 2.00 Å. One Mg lies on a 4-fold site of Si, with 3 C at 2.07 to 2.13 Å. A 4-fold site of Si is empty, 1.36 Å from the C and 2.99 Å from the Mg. A 4-fold site of C is empty, 1.01 Å from the C and 1.79 Å from the Mg. The two empty sites are 1.88 Å apart. Those two atoms are 2.73 Å apart.", "relaxation_energy_eV": {"HSE06": 0.48, "DD-r²SCAN": 0.5, "HISS": 0.68, "r²SCAN": 0.33}, "phonon_energy_meV": {"HSE06": 49, "DD-r²SCAN": 64, "HISS": 53, "r²SCAN": 59}, "Huang_Rhys_factor": {"HSE06": 8.6, "DD-r²SCAN": 7.2, "HISS": 12.0, "r²SCAN": 4.9}}, {"charge": -2, "net_spin_μB": 2, "structure_in_HSE06": "One Mg lies on a 4-fold site of Si, with 4 C at 2.09 to 2.39 Å. A 4-fold site of Si is empty, 2.82 Å from the Mg.", "relaxation_energy_eV": {"DD-r²SCAN": 0.71, "HISS": 0.49, "r²SCAN": 0.57}, "phonon_energy_meV": {"HSE06": 41, "DD-r²SCAN": 43, "HISS": 43, "r²SCAN": 39}, "Huang_Rhys_factor": {"HSE06": 7.2, "DD-r²SCAN": 15.0, "HISS": 10.0, "r²SCAN": 13.0}}], "electron_capture": {"reaction": "Mg_Si–v_Si(-1) + e⁻ → Mg_Si–v_Si(-2)", "centre": "repulsive", "energy_released_eV": {"HSE06": 1.43, "DD-r²SCAN": 1.91, "HISS": 1.57, "r²SCAN": 1.51}, "barrier_rests_on_an_extended_curve_in": "HSE06 and HISS", "barrier_on_the_curves_eV": {"DD-r²SCAN": "over 2.5"}, "Marcus's_barrier_eV": {"HSE06": 0.61, "DD-r²SCAN": 0.7, "HISS": 0.41, "r²SCAN": 0.62}, "emitted_light_eV": {"HSE06": 1.07, "DD-r²SCAN": 1.2, "HISS": 1.08, "r²SCAN": 0.94}, "its_width_at_0_K_eV": {"DD-r²SCAN": 0.27, "r²SCAN": 0.27}, "absorbed_light_that_frees_the_carrier_eV": {"HSE06": 1.91, "DD-r²SCAN": 2.41, "HISS": 2.26, "r²SCAN": 1.85}, "doubts_on_the_cross_section": "In HSE06 the capture releases over three times its relaxation energy, where one vibration gives far too little, and other routes usually take over. The coupling was taken at a minimum beyond the stretch over which the curves follow one orbital, so it may be another orbital's.", "direct_multiphonon_cross_section_at_300_K_cm²": {"HSE06": 2.1e-22, "HISS": 7.2e-22}, "its_range_among_the_hybrids_in_decades": 0.5, "in_HSE06": {"coupling_eV_per_u½Å": 0.073, "coupling_taken_at": "Mg_Si–v_Si(-1)", "Sommerfeld_factor_at_300_K": 0.014, "coefficient_at_300_K_cm³_per_s": 4.2e-15, "cross_section_cm²": {"150 K": 3e-23, "450 K": 9.7e-22}, "its_activation_energy_near_300_K_eV": 0.09}}, "hole_capture": {"reaction": "Mg_Si–v_Si(-2) + h⁺ → Mg_Si–v_Si(-1)", "centre": "attractive", "energy_released_eV": {"HSE06": 1.71, "DD-r²SCAN": 1.6, "HISS": 2.11, "r²SCAN": 1.09}, "barrier_rests_on_an_extended_curve_in": "HSE06, DD-r²SCAN and HISS", "barrier_on_the_curves_eV": {"r²SCAN": "not found, as the level stops moving"}, "Marcus's_barrier_eV": {"HSE06": 1.01, "DD-r²SCAN": 0.4, "HISS": 0.98, "r²SCAN": 0.23}, "emitted_light_eV": {"HSE06": 1.24, "DD-r²SCAN": 1.09, "HISS": 1.42, "r²SCAN": 0.76}, "its_width_at_0_K_eV": {"HSE06": 0.39, "DD-r²SCAN": 0.26, "HISS": 0.45, "r²SCAN": 0.25}, "absorbed_light_that_frees_the_carrier_eV": {"HSE06": 2.07, "DD-r²SCAN": 2.31, "HISS": 2.6, "r²SCAN": 1.66}, "doubts_on_the_cross_section": "In HSE06 the capture releases over three times its relaxation energy, where one vibration gives far too little, and other routes usually take over. The coupling was taken at a minimum beyond the stretch over which the curves follow one orbital, so it may be another orbital's. An attractive centre often captures much faster through its hydrogen-like states.", "direct_multiphonon_cross_section_at_300_K_cm²": {"HSE06": 1.6e-18, "HISS": 5.9e-19}, "its_range_among_the_hybrids_in_decades": 0.4, "in_HSE06": {"coupling_eV_per_u½Å": 0.069, "coupling_taken_at": "Mg_Si–v_Si(-1)", "Sommerfeld_factor_at_300_K": 27.0, "coefficient_at_300_K_cm³_per_s": 1.4e-11, "cross_section_cm²": {"150 K": 1e-18, "450 K": 3.8e-18}, "its_activation_energy_near_300_K_eV": 0.04}}, "agreement_between_methods": {"the_level_lies": {"in the gap's upper half": "HSE06 and HISS", "in the gap's lower half": "DD-r²SCAN and r²SCAN"}, "the_lower_barrier_on_the_curves_is": {"the hole's": "HSE06", "neither, within 0.05 eV or both too high": "DD-r²SCAN", "the electron's": "HISS"}, "the_electron's_capture_is": {"inverted": "HSE06, DD-r²SCAN, HISS and r²SCAN"}, "the_hole's_capture_is": {"inverted": "HSE06, DD-r²SCAN, HISS and r²SCAN"}, "range_of_λ_among_the_hybrids_as_percent_of_its_mean": 35}, "atoms_in_HSE06": {"orbital_that_takes_the_carrier": "By Löwdin's projections at x = 0.5 and one k-point, which can make like atoms differ, it has 64% on C1 (mostly p), and 3% on the half of the atoms that is furthest from the defect.", "bonds_and_near_distances_that_change_most_Å_from_-1_to_-2": ["C1–Mg1 2.731 → 2.388", "C1–C2 1.663 → 1.898", "Si1–C1 2.004 → 1.906", "C6–Mg1 2.125 → 2.214", "Si2–C1 1.985 → 1.907", "C2–Si3 2.148 → 2.075"], "shortest_distances_between_a_vacancy's_neighbours_Å": ["C–C 1.66 → 1.90 (3.08 in the perfect crystal)", "C–C 3.07 → 3.07 (3.08 in the perfect crystal)", "C–C 3.07 → 3.08 (3.08 in the perfect crystal)", "C–C 3.21 → 3.21 (3.08 in the perfect crystal)", "C–C 3.23 → 3.22 (3.08 in the perfect crystal)", "C–C 3.48 → 3.47 (3.08 in the perfect crystal)"], "columns": "atom | place at x = 0, in Å from the defect's middle | move to x = 1, in Å | moments at x = 0 and 1, in μB | Bader charges likewise", "nearest_atoms": ["C1 | -0.84 0.35 -0.36 | 0.13 -0.14 0.01 | -0.49 0.17 | -1.47 -1.91", "Mg1 | 1.27 -1.25 0.29 | -0.10 0.14 -0.01 | -0.03 0.01 | 1.64 1.64", "C2 | -1.65 1.81 -0.37 | 0.00 0.05 0.02 | -0.01 0.02 | -1.93 -2.07", "Si1 | -0.28 -0.27 -2.18 | -0.03 -0.02 0.04 | -0.03 0.02 | 2.73 2.77", "Si2 | -1.85 -1.19 0.39 | 0.03 0.02 -0.04 | -0.03 0.02 | 2.76 2.78", "C3 | 3.02 -0.35 -0.34 | 0.00 0.00 0.00 | -0.01 0.00 | -2.90 -2.90", "C4 | 1.31 -1.33 2.38 | 0.01 0.00 0.01 | -0.01 0.00 | -2.89 -2.89", "C5 | 1.52 2.31 -0.37 | 0.00 0.01 0.01 | 0.56 0.54 | -2.24 -2.29", "C6 | 1.34 -3.28 -0.33 | -0.01 0.04 0.01 | 0.00 0.00 | -2.88 -2.86", "C7 | -0.21 1.32 2.48 | 0.00 0.01 -0.01 | 0.56 0.54 | -2.26 -2.30", "Si3 | -1.66 3.83 0.34 | 0.01 -0.02 0.00 | -0.02 0.00 | 2.69 2.71"]}, "curves_in_HSE06": {"columns": "x | Q in u½Å | the cell's energy in eV above its own minimum, of Mg_Si–v_Si(-1) | of Mg_Si–v_Si(-2). Brackets mark a point that the curve leaves out, as one charge's electrons are changing their state there or before it, and a dash one that wasn't obtained.", "points": ["-1.92 | -2.40 | 2.696 | (3.742)", "-1.51 | -1.88 | 1.448 | (2.283)", "-1.07 | -1.33 | 0.645 | (1.321)", "-0.57 | -0.72 | 0.167 | (0.681)", "0.00 | 0.00 | 0.000 | (0.268)", "0.25 | 0.31 | 0.027 | 0.155", "0.50 | 0.62 | 0.104 | 0.072", "0.75 | 0.93 | 0.226 | 0.019", "1.00 | 1.25 | 0.388 | 0.000", "1.69 | 2.10 | (0.895) | 0.182", "2.21 | 2.75 | – | 0.662", "2.66 | 3.32 | – | 1.466", "3.07 | 3.83 | – | 2.676"]}, "host_crystal": {"primitive_cell_Å": ["3.0779 0.0000 0.0000", "-1.5390 2.6655 0.0000", "0.0000 0.0000 10.0772"], "supercell_matrix": [[0, 4, 0], [2, -1, -1], [-5, -2, 0]], "nearest_image_Å": 12.3, "means_over_directions_in_r²SCAN": {"optical_permittivity": 6.64, "static_permittivity": 10.0, "mean_longitudinal_optical_phonon_meV": 121}, "masses_of_one_band_and_valley_in_HSE06": {"electron": {"density_of_states": 0.35, "harmonic_mean": 0.34}, "hole": {"density_of_states": 1.6, "harmonic_mean": 0.68}}}, "notes_on_the_results": {"notes_with_values_in_HSE06_unless_they_name_another_method": ["The search for starts, in HSE06 or r²SCAN, met a state well under its own lowest Mg_Si–v_Si(-1), at this charge or another, in which the host had rearranged further or another defect had formed. That state wasn't taken as a start.", "Mg_Si–v_Si(-1) has opposed moments, and may be a broken-symmetry stand-in for its true spin state.", "This Mg_Si–v_Si(-2) lies 0.02 eV above the lowest that was found at that charge, which lies on the hexagonal site of Si and the quasi-cubic site of Si. The level between the two charges' lowest states, which needs a change of site, is at 1.69 eV from the valence band's edge.", "The search for starts, in HSE06 or r²SCAN, met a state well under its own lowest Mg_Si–v_Si(-2), at this charge or another, in which the host had rearranged further or another defect had formed. That state wasn't taken as a start.", "In the search for starts Mg_Si–v_Si(-2) had another spin within 0.1 eV, so its spin is undecided.", "In the search for starts this pair at -2 lay above its separated parts at every Fermi level, so there it isn't bound, and would last only while they can't move.", "In HSE06 and HISS Mg_Si–v_Si(-2) changes its electronic state on the way to the conduction band, probably as its remaining hole hops to the carrier's atom. Its curve is extended from before that change.", "In DD-r²SCAN and r²SCAN an atom ended over 0.25 Å from its start, so the values are for another structure than HSE06's.", "In DD-r²SCAN the bound on the electron's barrier holds only on this straight line. Two parabolas with the mean relaxation energy would cross at under half that height, so a bent path may be far lower.", "In DD-r²SCAN and r²SCAN an atom moves by over 0.6 Å, so one straight vibration describes the change only roughly.", "In r²SCAN the level stops moving along the line before it reaches the valence band. An excited state, which an extended curve may follow, or other motions could still take it there, so this doesn't show that holes are captured slowly."]}, "run_times": ["HSE06 relaxation and search for lower electronic states in our DFT code, 3 runs (159 atoms): 24 to 38 s each on one H100.", "HSE06 in our DFT code: both charges' relaxations, the points of both curves, and the searches for lower electronic states (159 atoms): 196 s on one H100.", "HSE06 relaxation of the perfect supercell, and band edges in the primitive cell, in our DFT code (160 atoms): 12 s on one H200.", "HSE06 electron–phonon couplings with the band edges in our DFT code (159 atoms): 129 s on one H100.", "DD-r²SCAN in our DFT code: both charges' relaxations, the points of both curves, and the searches for lower electronic states (159 atoms): 301 s on one H100.", "DD-r²SCAN relaxation of the perfect supercell, and band edges in the primitive cell, in our DFT code (160 atoms): 15 s on one H100.", "HISS in our DFT code: both charges' relaxations, the points of both curves, and the searches for lower electronic states (159 atoms): 251 s on one H100.", "HISS relaxation of the perfect supercell, and band edges in the primitive cell, in our DFT code (160 atoms): 33 s on one H200.", "r²SCAN in our DFT code: both charges' relaxations, the points of both curves, and the searches for lower electronic states (159 atoms): 1,355 s on 32 vCPUs (AMD EPYC 9755).", "r²SCAN relaxation of the perfect supercell, and band edges in the primitive cell, in our DFT code (160 atoms): 17 s on 32 vCPUs (AMD EPYC)."]}